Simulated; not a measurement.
{"formula": "LaCu4P2", "space_group": "R-3m", "property": "relaxed structure and formation energy", "method": {"name": "r²SCAN", "program": "dft", "known_error": "On compounds other than oxides and halides in our tests, it missed measured formation enthalpies by 0.06 eV per atom and volumes by 1.6% on average. Its competing phases and elements may have used any of our builds. Put on one zero, their energies agreed within 0.13 meV per atom in nine of ten, but about one magnetic run in fifty ended in another state."}, "notes": ["A learned potential took the relaxation's first steps, and DFT finished it. No distortion of lower symmetry was looked for, except any that an order of spins or orbitals brings, so the crystal may be unstable against one.", "The hull is built from a list of measured and predicted phases of these elements, in the same method. Most of those were relaxed by a learned potential and then loosely by DFT, which in a few left the potential's cell as it was.", "In our tests the cohesive energies of 22 transition metals missed by 0.4 eV per atom on average, and a compound carries its elements' errors in proportion.", "The states at the Fermi level are averaged over about 0.1 eV.", "A label such as Cu1 counts that element's sites, in the structure's order.", "The formation energy is relative to double hcp La, fcc Cu and black P (measured enthalpies usually start from red P or else from white P, which lies higher)."], "values": {"formation_energy_eV_per_atom": -0.58, "energy_above_hull_meV_per_atom": 25, "cohesive_energy_eV_per_atom": 4.33, "band_gap_eV": 0.0, "states_at_fermi_level_per_eV_per_atom": 0.17, "unenhanced_sommerfeld_coefficient_mJ_per_K2_per_mol_of_atoms": 0.4, "density_g_per_cm3": 7.06, "volume_Å3_per_atom": 15.28, "magnetic_order": "none", "dimensions_of_bonding": 3, "is_polar": false, "nearest_neighbours_Å": {"Cu–P": 2.31, "La–P": 3.02}, "neighbours": {"La": "6 P at 3.02 Å, 8 Cu (6 at 3.30 and 2 at 3.38 Å) and 6 La at 4.03 Å [LaP₆ octahedron, angles 83 to 97°]", "Cu1": "4 P (1 at 2.31 and 3 at 2.73 Å), 6 Cu (3 at 2.48 and 3 at 2.54 Å) and 1 La at 3.38 Å [CuP₄ tetrahedron, uneven bonds, angles 95 to 122°; 3 more Cu at 3.00 Å]", "Cu2": "3 P at 2.36 Å, 7 Cu (3 at 2.54, 1 at 2.93 and 3 at 3.00 Å) and 3 La at 3.30 Å", "P": "7 Cu (1 at 2.31, 3 at 2.36 and 3 at 2.73 Å) and 3 La at 3.02 Å"}, "lowest_mixture_of_other_formulas": [{"formula": "La5Cu19P12", "space_group": "Cm", "share_of_atoms": 0.735, "formation_energy_eV_per_atom": -0.617, "structure_is_by_analogy": true}, {"formula": "Cu", "share_of_atoms": 0.184}, {"formula": "LaP", "space_group": "Fm-3m", "share_of_atoms": 0.082, "formation_energy_eV_per_atom": -1.823, "structure_is_from": "the Materials Project"}], "energy_above_that_mixture_meV_per_atom": 22}, "structure": {"cell": {"a": 4.026, "c": 22.869}, "sites": [["La", "3a", 0, 0, 0], ["Cu", "6c", 0, 0, 0.1476], ["Cu", "6c", 0, 0, 0.436], ["P", "6c", 0, 0, 0.2487]], "relaxed_in": "r²SCAN", "before_relaxation": {"source": "a calculated one from the Alexandria database", "space_group": "R-3m", "cell": {"a": 4.057, "c": 22.835}, "sites": [["La", "3a", 0, 0, 0], ["Cu", "6c", 0, 0, 0.1469], ["Cu", "6c", 0, 0, 0.4337], ["P", "6c", 0, 0, 0.2492]]}}, "notes_on_the_results": {"notes": ["Through its 6 P, La shares faces with 2 Cu, edges with 6 La and 6 Cu, and corners with 24 Cu. Through its 4 P, Cu1 shares a face with 1 La, edges with 6 Cu, and corners with 9 La and 12 Cu (Cu–P–Cu 80 to 138°). Through its 3 P, Cu2 shares edges with 3 La and 3 Cu, and corners with 3 La and 12 Cu (Cu–P–Cu 80 to 138°).", "The crystal lies 25 meV per atom above another structure of this formula, one from the Materials Project in space group Pnnm. That structure has a formation energy of −0.604 eV per atom and 15.1 Å³ per atom, and is listed with 42 atoms in its primitive cell. On its own mesh of k-points, that structure's gap is zero in r²SCAN.", "No lower state came from starting with parallel spins."]}, "run_times": {"relaxation_and_ground_state": ["The learned potential PET-MAD, first guess at the structure, which DFT may not use (7 atoms): 14 s on 4 vCPUs (Intel Xeon).", "r²SCAN single point, 5 runs (7 atoms): from 8 s (100 k-points, spin-polarised) to 13 s (864 k-points) on 4 vCPUs (AMD EPYC), summing to 50 s.", "r²SCAN relaxation (7 atoms, 432 k-points, 6 steps): 16 s on 4 vCPUs (AMD EPYC).", "r²SCAN single point with band energies (7 atoms, 400 k-points, bands at 213 k-points): 20 s on 4 vCPUs (Intel Xeon).", "Together these used 6.7 vCPU-minutes."]}}